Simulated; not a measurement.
{"formula": "La5CuAg4", "space_group": "P4/mmm", "property": "optical response and colour of a metal", "method": {"name": "r²SCAN", "program": "dft", "known_error": "In our tests on 21 metals, its reflectance near 633 nm missed the measured one by 4 percentage points in the median, but by 19 to 28 in copper, TiN and AuAl₂, and in an earlier test by 38 in VN."}, "notes": ["The spectrum is that of independent particles, without local fields or spin–orbit coupling. The free electrons' damping isn't calculated, but taken as 0.1 eV. The transitions between bands are smeared by 0.1 eV, and their lifetimes, which would smooth peaks and dips, are left out.", "A reflectance is a flat surface's at normal incidence, and the colour is that of its mirror reflection in daylight. They and ε are means over polarisations. The film is free-standing and has that mean ε, and the sunlight is AM1.5G. The sphere is far smaller than the wavelength, and a value for a range is a mean over photon energy. The dip is the lowest clear local minimum from 390 to 750 nm, and its place is only rough.", "r²SCAN puts the filled d bands of Ag too high, so any transitions from them begin too low, in a true metal by some tenths of an eV. r²SCAN misplaces the f levels of La, so the transitions from or to them are unreliable.", "The lowest plasmon is taken as the first energy at which ε₁ rises through zero with an ε₂ under 2, or under 5 if that zero is sharp. The strongest peak of energy loss can lie far higher. Over 8 eV ε₁ often grazes zero, so the plasmon can be many eV wide, and another zero could have counted. Its energy hasn't been tested against measurement."], "structure": {"cell": {"a": 3.781, "c": 18.917}, "sites": [["La", "1a", 0, 0, 0], ["La", "2g", 0, 0, 0.2037], ["La", "2g", 0, 0, 0.4092], ["Cu", "1d", 0.5, 0.5, 0.5], ["Ag", "2h", 0.5, 0.5, 0.1016], ["Ag", "2h", 0.5, 0.5, 0.3052]], "relaxed_in": "r²SCAN", "starting_structure": "a calculated one from the Alexandria database"}, "values": {"unscreened_plasma_energy_of_free_electrons_eV": 4.53, "least_unscreened_plasma_energy_over_polarisations_eV": 3.84, "polarisation_of_plasmon_and_onset": "across c", "lowest_plasmon_eV": 10.76, "interband_onset_eV": null, "reflectance_percent": {"450 nm": 47, "550 nm": 51, "633 nm": 51, "650 nm": 53}, "permittivity_at_633_nm": {"ε1": -3.2, "ε2": 12}, "dip_in_reflectance": {"wavelength_nm": 580, "reflectance_percent": 48}, "interband_ε2": {"0.5 eV": 38, "0.75 eV": 28, "1 eV": 21, "1.25 eV": 18, "1.5 eV": 15, "2 eV": 11, "3 eV": 7.3, "5 eV": 5.1}, "plasmonic_quality_−ε1/ε2_at_633_nm": 0.27, "colour_CIELAB": {"L*": 77, "a*": -5, "b*": 4, "C*": 7}, "sunlight_absorbed_by_an_opaque_piece_percent": 41, "daylight_through_a_10_nm_film_percent": 33, "width_of_hyperbolic_range_eV": 0.0, "absorption_of_a_small_sphere_in_water_um2_per_um3": {"400 to 700 nm": 26, "700 to 1350 nm": 7.6}, "mean_interband_ε2_from_800_to_2500_nm": 23}, "ground_state": {"method": "r²SCAN", "program": "dft", "energy_above_hull_meV_per_atom": 19, "magnetic_order": "none"}, "notes_on_the_results": {"notes": ["The free electrons' plasma energy is 4.53 eV (4.8 across c and 3.8 along c). The plasmon is given for light polarised across c, where the crystal conducts best. That polarisation's ε₁ first rises through zero at 3.65 eV, but with an ε₂ of 6.1 that is too damped to count as a plasmon. The lowest zero that is sharp, or has little loss, is the plasmon at 10.76 eV.", "Up to 8 eV, the mean ε₂ of the transitions between bands has local peaks of 7.9 at 4.2 eV and 7.5 at 5.5 eV. For light polarised across c, the ε₂ of the transitions between bands is already over 1 at 0.3 eV, the lowest energy that is looked at, so no onset is given. A clear window, in which it stays under 1 just above the plasmon, is looked for only where the plasmon lies under 5 eV.", "Between 0.5 and 5 eV, a small sphere of it in water absorbs with its most prominent peak at 4.84 eV, where its cross-section for each volume is 73 μm² per μm³ and ε is −0.62 + 5.3i for the polarisation that absorbs most. The sphere's plasmon needs ε₁ near −3.5 and a small ε₂.", "From 4.85 eV to 4.98 eV, ε₁ is negative for one polarisation and positive for another, and that is the widest of several such stretches. But to count as hyperbolic it has to be larger in size than ε₂ in both, and no such range is 0.05 eV wide. Within that stretch it comes nearest at 4.94 eV, where ε is −0.18 + 5.1i across c and 0.17 + 5.3i along c."]}, "run_times": {"this_property": ["r²SCAN single point with independent-particle optics (10 atoms, 256 k-points, 128-point k-mesh for the optics, 214 bands, k·p interpolation between the k-points): 2.8 min on 4 vCPUs (AMD EPYC)."]}}